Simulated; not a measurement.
{"formula": "K8Na3Tl13", "space_group": "R-3m", "property": "electric field gradients and quadrupole couplings", "method": {"name": "r²SCAN", "program": "dft", "known_error": "In our tests on 74 crystals, 83 quadrupole couplings of various elements lay typically 10% from the measured ones, and within 25% four times in five, though small ones can be far off."}, "notes": ["The gradients are for atoms at rest. Vzz is the tensor's principal value of largest size. A coupling is the size of eQVzz/h, for the isotope's tabulated quadrupole moment Q (Stone, IAEA, INDC(NDS)-0833, 2021). A site's number counts its element's sites in the structure's order.", "Spin–orbit coupling is left out, which can move the gradients at and beside Tl. In our tests it moved some heavy elements' by next to nothing, and Bi's in Bi₂Se₃ by over half.", "We haven't compared a gradient at Tl1, Tl2 and Tl3 with measurement, so the known error doesn't cover it."], "caution": "Some of these results are doubtful; see the notes after them.", "values": {"sites": {"K1": {"Vzz_1e21_V_per_m2": -1.11, "asymmetry": 0.0, "isotope": "39K", "quadrupole_coupling_size_MHz": 1.62, "highest_NQR_line_MHz": 0.808}, "K2": {"Vzz_1e21_V_per_m2": 1.94, "asymmetry": 0.98, "isotope": "39K", "quadrupole_coupling_size_MHz": 2.83, "highest_NQR_line_MHz": 1.63}, "Na": {"Vzz_1e21_V_per_m2": -1.26, "asymmetry": 0.36, "Vzz_axis": "at 39° to its shortest bond (to Tl)", "isotope": "23Na", "quadrupole_coupling_size_MHz": 3.16, "highest_NQR_line_MHz": 1.61}, "Tl1": {"Vzz_1e21_V_per_m2": -4.43, "asymmetry": 0.0}, "Tl2": {"Vzz_1e21_V_per_m2": 15.0, "asymmetry": 0.87}, "Tl3": {"Vzz_1e21_V_per_m2": -13.6, "asymmetry": 0.91}}}, "structure": {"cell": {"a": 11.127, "c": 23.388}, "sites": [["K", "6c", 0, 0, 0.2398], ["K", "18h", 0.1334, 0.8666, 0.4143], ["Na", "9d", 0.5, 0, 0.5], ["Tl", "3a", 0, 0, 0], ["Tl", "18h", 0.1085, 0.8915, 0.1057], ["Tl", "18h", 0.165, 0.835, 0.6905]], "relaxed_in": "r²SCAN", "starting_structure": "a calculated one from the Materials Cloud three-dimensional crystals database, as copied in the data set Massive Atomic Diversity"}, "ground_state": {"method": "r²SCAN", "program": "dft", "energy_above_hull_meV_per_atom": 0, "magnetic_order": "none"}, "notes_on_the_results": {"notes": ["At K1, K2, Tl1, Tl2 and Tl3, a coarser mesh of k-points may change the gradient by up to a quarter, or by 0.04 × 10²¹ V/m² where it is small.", "Where the asymmetry is near 1, Vzz's sign and axis say little."]}, "run_times": {"this_property": ["r²SCAN single point with electric field gradients, 2 runs (24 atoms): 22 s (5×5×5 k-mesh) and 38 s (320 k-points) on 16 vCPUs (AMD EPYC)."]}}